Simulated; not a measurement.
{"formula": "La2CoPdO6", "space_group": "P2_1/c", "property": "band gap", "method": {"name": "HSE06, without phonons or spin–orbit coupling", "program": "dft", "known_error": "In our tests on 44 magnetic insulators of 3d metals, HSE06 missed the measured gap, mostly an edge of absorption, by 0.7 eV on average, and was usually too wide."}, "notes": ["Whether the gap is direct is judged in the zone of the magnetic cell, which is twice as large as the crystal's primitive cell and folds its bands.", "The remaining notes are on the crystal's structure and ground state.", "r²SCAN+U can choose the wrong magnetic order, or give one to a crystal that really has none."], "structure": {"cell": {"a": 5.567, "b": 5.666, "c": 9.663, "beta": 125.21}, "sites": [["La", "4e", 0.24, 0.0439, 0.7501], ["Co", "2a", 0, 0, 0], ["Pd", "2d", 0.5, 0, 0.5], ["O", "4e", 0.1654, 0.2054, 0.4561], ["O", "4e", 0.2484, 0.7121, 0.4537], ["O", "4e", 0.336, 0.0214, 0.2518]], "relaxed_in": "r²SCAN+U (U = 2.3 eV on Co)", "starting_structure": "a calculated one from the Alexandria database"}, "values": {"band_gap_eV": 2.27, "gap_type": "indirect, but nearly direct", "least_direct_gap_eV": 2.28, "sizes_of_the_largest_moments_within_atomic_spheres_μB": {"Co": 2.54}}, "ground_state": {"method": "r²SCAN+U", "program": "dft", "energy_above_hull_meV_per_atom": 0, "band_gap_eV": 1.46, "magnetic_order": "antiferromagnetic"}, "run_times": {"this_property": ["HSE06 single point with band energies (40 atoms, 18 k-points, bands at 8 k-points, spin-polarised): 2.4 min on 32 vCPUs (AMD EPYC)."]}}